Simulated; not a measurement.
{"formula": "CdCN2", "space_group": "R-3m", "property": "lattice thermal conductivity", "of": {"temperature_K": 300}, "method": {"name": "the phonons' Boltzmann equation with three-phonon, four-phonon and isotope scattering, and wave-like tunnelling between branches, on forces from r²SCAN", "program": "The DFT code, phono3py 4.13 and FourPhonon 1.3, with our own scripts for the force constants", "known_error": "In our test of r²SCAN near 300 K on 7 crystals with such strongly damped phonons, it was typically a factor of 1.4 from the measured value, and mostly too low."}, "notes": ["The conductivity is a mean over directions, for the perfect lattice as it is at 0 K, whether or not that survives to this temperature.", "The force constants were fitted to the forces in 108 randomly displaced supercells, with Born charges found by perturbation theory with r²SCAN.", "The strongest bonds set the cubic forces' share, which says little of a loosely held atom.", "The carriers' medians are weighted by the heat that each mode carries, and that of the free path needn't be the product of the other two. These medians follow whichever modes still carry the heat, so more scattering can raise them.", "Branches are counted from the lowest at each wavevector.", "The phonons' mesh has 4,335 wavevectors, and a listed mode's share of the heat is that of all its equivalent wavevectors together. The modes nearest Γ also stand for the longer waves that the mesh misses, so their shares, and those of the lowest frequencies, depend on the mesh. The four-phonon rates are sampled at random, so the lifetime and share of a mode that is scattered mostly that way can be far off.", "Tunnelling between branches is in the conductivity, and is left out of the shares of the heat and of the medians. Tunnelling isn't calculated again for any figure in grains, with one isotope or without four-phonon scattering.", "The grains' walls are taken to scatter every phonon.", "Wavevectors q are in the reciprocal axes of the conventional cell.", "The remaining notes are on the crystal's structure and ground state.", "The gap in r²SCAN is typically 20 to 30% too narrow, by our tests."], "caution": "Some of these results are doubtful; see the notes after them.", "values": {"conductivity_W_per_m_K": 6.9, "conductivity_by_axis_W_per_m_K": {"a": 5.7, "b": 5.7, "c": 9.4}, "isotopically_pure_conductivity_W_per_m_K": 7.0, "conductivity_in_100_nm_grains_W_per_m_K": 4.7, "lattice_thermal_diffusivity_mm2_per_s": 3.2, "isochoric_heat_capacity_MJ_per_m3_K": 2.18, "heat_carriers": {"median_free_path_nm": 32, "median_speed_km_per_s": 3.0, "median_lifetime_ps": 9.8, "percent_of_heat_capacity_that_carries_half_the_heat": 1.3}, "frequency_below_which_heat_is_carried_cm-1": {"50%": 55, "90%": 195}, "percent_of_heat_by_frequency_cm-1": {"0 to 25": 11, "25 to 50": 34, "50 to 75": 21, "75 to 100": 12, "100 to 125": 5, "125 to 150": 4, "150 to 175": 1, "175 to 200": 2, "200 to 225": 3, "225 to 250": 2, "over 250": 4}, "percent_of_heat_by_branch": {"1": 23, "2": 30, "3": 34, "4": 2, "5": 5, "6": 2, "7 to 12": 3}, "modes_that_carry_the_most_heat": [{"branch": 3, "at": "q = (1/17, 0, 0)", "equivalent_wavevectors": 6, "frequency_cm-1": 32, "speed_km_per_s": 5.0, "lifetime_ps": 55, "percent_of_heat": 4.6}, {"branch": 3, "at": "q = (0, 0, 1/5)", "equivalent_wavevectors": 2, "frequency_cm-1": 33, "speed_km_per_s": 7.2, "lifetime_ps": 99, "percent_of_heat": 4.0}, {"branch": 3, "at": "q = (1/17, 0, 1/5)", "equivalent_wavevectors": 6, "frequency_cm-1": 42, "speed_km_per_s": 5.4, "lifetime_ps": 40, "percent_of_heat": 3.2}, {"branch": 3, "at": "q = (0, 1/17, 1/5)", "equivalent_wavevectors": 6, "frequency_cm-1": 40, "speed_km_per_s": 5.4, "lifetime_ps": 35, "percent_of_heat": 2.8}, {"branch": 2, "at": "q = (1/17, 0, 1/5)", "equivalent_wavevectors": 6, "frequency_cm-1": 23, "speed_km_per_s": 3.2, "lifetime_ps": 74, "percent_of_heat": 2.1}, {"branch": 1, "at": "q = (0, 2/17, 1/5)", "equivalent_wavevectors": 6, "frequency_cm-1": 32, "speed_km_per_s": 4.3, "lifetime_ps": 53, "percent_of_heat": 2.0}, {"branch": 2, "at": "q = (0, 1/17, 1/5)", "equivalent_wavevectors": 6, "frequency_cm-1": 25, "speed_km_per_s": 3.2, "lifetime_ps": 64, "percent_of_heat": 1.7}, {"branch": 2, "at": "q = (1/17, 1/17, 1/5)", "equivalent_wavevectors": 12, "frequency_cm-1": 31, "speed_km_per_s": 2.8, "lifetime_ps": 50, "percent_of_heat": 1.7}], "heat_capacity_weighted_anharmonic_linewidth_percent_of_frequency": 4.6, "cubic_forces_at_classical_thermal_displacements_percent_of_harmonic": 17, "four_phonon_percent_of_heat_carrying_phonons_scattering": 23, "tunnelling_percent_of_conductivity": 8}, "structure": {"cell": {"a": 3.547, "c": 14.549}, "sites": [["Cd", "3a", 0, 0, 0], ["C", "3b", 0, 0, 0.5], ["N", "6c", 0, 0, 0.4156]], "relaxed_in": "r²SCAN", "starting_structure": "a measured one from the Crystallography Open Database"}, "ground_state": {"method": "r²SCAN", "program": "dft", "energy_above_hull_meV_per_atom": 0, "magnetic_order": "none"}, "notes_on_the_results": {"notes": ["The conductivity would be unchanged in the relaxation-time approximation.", "Our own correction for the longest sound waves, which phono3py's mesh samples poorly, gives 9% of the conductivity.", "No value is given without four-phonon scattering, since it came out over three times as high or unphysical, as can happen where a mode has almost no three-phonon decay on the mesh.", "At 300 K its phonons are strongly damped. Heat then also shifts their frequencies, which is left out, and can change the value by a third or more.", "A separate calculation of its harmonic spectrum, by frozen waves, found no imaginary mode at its own wavevectors."]}, "run_times": {"this_property": ["Drawing of randomly displaced supercells: 1 s on 4 vCPUs (AMD EPYC).", "r²SCAN single point, 112 runs: from 4 s (16 atoms, 2×2×2 k-mesh) to 37 s (32 atoms, 18 k-points) on 4 vCPUs, summing to 16 min.", "r²SCAN DFPT permittivity and Born charges with their ground state (4 atoms, 320 k-points, 320-point k-mesh for the density and further k-points of its own for the field's response): 9 s on 4 vCPUs (AMD EPYC).", "phono3py and FourPhonon, phonon Boltzmann transport with three-phonon scattering and randomly sampled four-phonon processes, after a fit of force constants to given forces (4 atoms, 4,335 three-phonon q-points): 5.2 min on 16 vCPUs (Intel Xeon).", "Together these used 2.5 vCPU-hours."]}}